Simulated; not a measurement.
{"formula": "AgFe3(SO4)2(OH)6", "space_group": "R-3m", "property": "orbital make-up of the electronic states", "method": {"name": "r²SCAN+U (U = 2.5 eV on Fe), with Löwdin's projections of the states", "program": "our DFT code", "known_error": "In our tests on eleven compounds of Cr to Ni, VASP's U, which acts on other orbitals than our DFT code's, gave the d states 1 to 9 points more of the valence edge, in one made the lowest empty state another band's, and moved the d states' centre up by up to 0.4 eV and the anion's p down by up to 0.6 in the five where those were compared, while another choice of orbitals often changes a share by 10 to 60% of itself."}, "notes": ["Our DFT code projects the states on free atoms' orbitals, made orthogonal by Löwdin's method, and our own script averages over energy, so counts and shares are approximate.", "A shell's centre is the mean energy of the middle 80% of its filled states, over all its element's atoms, and its marks are the means around their 10% and 90% points. Its count includes its share of the bonds, so a formally empty shell has one too.", "What a shell has below the lowest energy that is counted, as in the 2s bands of N, O and F, is left out, so its count can be short.", "Energies are from the valence-band top, and states are counted down to −12 eV. A shell may have gaps between its marks, so its centre is a mean and needn't be a level. Weight in a distant band can pull a mark far out, and the centre too.", "The U lowers the filled states of the shell that it acts on and raises the empty ones, so these figures depend on its size.", "The shares of the highest filled and the lowest empty state are means over any states that are degenerate with them. Those within 0.3 eV can differ, since a flatter band nearby can outweigh that state.", "The rest of the states lies in shells that aren't named, such as most elements' outer s, or in no orbital, as between the atoms. Most metals' empty p shells aren't projected on, so their neighbours' counts and shares take in part of that weight.", "The remaining notes are on the crystal's structure and ground state.", "In our tests on oxides, the gap in r²SCAN with a U missed measured ones by 0.5 eV on average, and was about as often too wide as too narrow.", "r²SCAN+U can choose the wrong magnetic order, or give one to a crystal that really has none."], "caution": "The crystal's structure or ground state is in some doubt; see the notes after the results.", "structure": {"cell": {"a": 7.374, "c": 16.433}, "sites": [["Ag", "3a", 0, 0, 0], ["Fe", "9d", 0.5, 0, 0.5], ["H", "18h", 0.1377, 0.8623, 0.5571], ["S", "6c", 0, 0, 0.3132], ["O", "6c", 0, 0, 0.4025], ["O", "18h", 0.1097, 0.8903, 0.7166], ["O", "18h", 0.1252, 0.8748, 0.1325]], "relaxed_in": "r²SCAN+U (U = 2.5 eV on Fe)", "starting_structure": "a measured one from the Crystallography Open Database"}, "values": {"filled_shells": {"Ag 4d": {"electrons_per_atom": 10.0, "centre_eV": -0.68, "lower_mark_eV": -2.1, "upper_mark_eV": -0.1}, "Fe 3d": {"electrons_per_atom": 5.6, "centre_eV": -6.12, "lower_mark_eV": -7.8, "upper_mark_eV": -2.3}, "H 1s": {"electrons_per_atom": 0.3, "centre_eV": -6.32, "lower_mark_eV": -7.9, "upper_mark_eV": -4.5}, "S 3p": {"electrons_per_atom": 1.2, "centre_eV": -6.99, "lower_mark_eV": -8.2, "upper_mark_eV": -4.0}, "O 2p": {"electrons_per_atom": 5.0, "centre_eV": -3.67, "lower_mark_eV": -7.5, "upper_mark_eV": -1.1}}, "shares_within_0.3_eV_of_the_valence_band_top_percent": {"Ag 4d": 63, "O 2p": 33, "Fe 3d": 3, "the rest": 1}, "shares_within_0.3_eV_of_the_conduction_band_bottom_percent": {"Fe 3d": 92, "O 2p": 6, "the rest": 1}, "shares_of_the_highest_filled_state_percent": {"Ag 4d": 52, "O 2p": 43, "Fe 3d": 4, "the rest": 1}, "shares_of_the_lowest_empty_state_percent": {"Fe 3d": 93, "O 2p": 5, "H 1s": 1, "the rest": 1}}, "ground_state": {"method": "r²SCAN+U", "program": "our DFT code", "energy_above_hull_meV_per_atom": 0, "magnetic_order": "antiferromagnetic"}, "notes_on_the_results": {"notes": ["The remaining notes are on the crystal's structure and ground state.", "A non-collinear magnetic order, of which none was calculated, is likely to be lower.", "In its magnetic order, a distortion shifts atoms by up to 0.06 Å, which is averaged out in the structure that is given."]}, "run_times": {"this_property": ["Our DFT code, r²SCAN+U single point with density of states (52 atoms, 48 k-points, 384-point k-mesh for the density of states, spin-polarised): 9.5 min on 16 vCPUs (AMD EPYC)."]}}